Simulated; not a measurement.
{"formula": "Mn3O4", "space_group": "I4_1/amd", "property": "how the gap and the moments change with volume and pressure", "method": {"name": "a calculation under pressure, starting from the crystal as relaxed in vdW-DF-cx", "program": "VASP 6.6.1", "run_in": "vdW-DF-cx", "as_run": ["VASP calculated the response to pressure, in vdW-DF-cx."], "in_general": "The crystal is held at 2% less and more volume, or 1% if its gap is narrow, with its shape and atoms relaxed, in the ground state's own method and magnetic order. The gap is that method's own, and not a hybrid's. No slope counts where the two sides differ widely, as when another band edge or spin state takes over. Our DFT code or VASP gives each cell's forces, stress, moments and levels. Our DFT code relaxes the atoms, and our own scripts do so for VASP, whose stress they correct for its cutoff. They also choose the cells and take differences."}, "structure": {"origin_choice": 2, "cell": {"a": 5.711, "c": 9.347}, "sites": [["Mn", "4a", 0, 0.75, 0.125], ["Mn", "8d", 0, 0, 0.5], ["O", "16h", 0, 0.0243, 0.2567]], "relaxed_in": "vdW-DF-cx", "starting_structure": "a measured one from the Crystallography Open Database"}, "values": {"gap's_slope_with_the_logarithm_of_the_volume_in_eV": 3.08, "gap's_slope_with_pressure_in_meV_per_GPa": -24.0, "least_direct_gap's_slope_with_the_logarithm_of_the_volume_in_eV": 3.15, "growth_of_the_moments_for_1%_more_volume_in_%": 0.35, "bulk_modulus_under_hydrostatic_pressure_in_GPa": 128}, "notes_on_the_results": {"notes": ["VASP calculated the response to pressure, in vdW-DF-cx.", "Under pressure: with 2% less and more volume (steps of 0.02 in ln V), and the shape and atoms relaxed, in the same magnetic order, the pressure changes by +2.71 and −2.43 GPa, which is a bulk modulus of 128 GPa. Each 1% of volume changes a by 0.21% and c by 0.57%.", "The vdW-DF-cx gap changes by −62 meV when squeezed and by +61 meV when stretched, so dE/d ln V is 3.08 eV and dE/dP is −24.0 meV per GPa.", "The least direct gap changes by −63 meV when squeezed and by +63 meV when stretched, so its dE/d ln V is 3.15 eV and its dE/dP is −24.6 meV per GPa.", "The integral of the spin density's size, which is 1.71 μB per atom, changes by −0.74% when squeezed and by +0.66% when stretched, so d ln m/d ln V is 0.35."]}, "run_times": {"this_calculation": ["The learned potential PET-OMat, finite-difference Hessian to precondition DFT's relaxation, 6 runs (14 atoms): 9 to 15 s each on 4 vCPUs (Intel Xeon), summing to 69 s.", "VASP, vdW-DF-cx relaxation in a fixed cell, 6 runs (14 atoms, 245 k-points, spin-polarised): from 6.2 min (2 steps) to 18 min (4 steps) on 16 vCPUs (AMD EPYC), summing to 66 min.", "VASP, vdW-DF-cx single point with band energies, 3 runs (14 atoms, 245 k-points, bands at 79 k-points, spin-polarised): 7.9 to 11 min each on 16 vCPUs (AMD EPYC), summing to 27 min.", "Together these used 25 vCPU-hours."]}}